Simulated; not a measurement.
{"formula": "Ca3Fe2TiO8", "space_group": "P2_1", "property": "dielectric response", "method": {"name": "r²SCAN+U (U = 2.5 eV on Fe and 1.4 eV on Ti) finite displacements for the vibrations and the Born charges, by forces and Berry phases, and HSE06 perturbation theory for the electronic permittivity, at 0 K, in its magnetic order", "program": "dft", "known_error": "In our tests of this method on magnetic insulators in which HSE06 gave a value, most of them with a U, the electronic permittivity was typically 5% from the measured one (12 crystals, whose mean errors reached 10%), and the static one typically 7% (15, many measured at room temperature, whose mean errors reached 21%)."}, "notes": ["Perturbation theory here doesn't take r²SCAN with spin, so the electronic permittivity is HSE06's, on the same structure.", "The indices and the reflectance, at normal incidence, hold well below the gap and above the vibrations, and the polarisability is by Clausius and Mossotti's relation. A single permittivity is a mean over directions, and the single index and the reflectance follow from the mean electronic permittivity. The principal indices are listed lowest first, and the birefringence is their spread.", "Tensors have x along a and y in the plane of a and b, and a Born tensor is that of the atom at its site's listed position, with a row for each direction of the field. An element's sites are numbered in the structure's order.", "The listed frequencies are harmonic, at Γ and transverse, with each degenerate set given once. Stability away from Γ wasn't calculated.", "The static permittivity is for a cell that keeps its shape, so it leaves out any part from a piezoelectric strain.", "The remaining notes are on the crystal's structure and ground state.", "In our tests on oxides, the gap in r²SCAN with a U missed measured ones by 0.5 eV on average, and was about as often too wide as too narrow.", "r²SCAN+U can choose the wrong magnetic order, or give one to a crystal that really has none."], "caution": "The crystal's structure or ground state is in some doubt; see the notes after the results.", "structure": {"cell": {"a": 5.52, "b": 5.467, "c": 11.162, "beta": 90.06}, "sites": [["Ca", "2a", 0.2268, -0.0006, 0.1864], ["Ca", "2a", 0.2272, 0, 0.8137], ["Ca", "2a", 0.2287, 0.0655, 0.4993], ["Fe", "2a", 0.2564, 0.531, 0.3283], ["Fe", "2a", 0.3129, 0.4767, 0.9995], ["Ti", "2a", 0.2654, 0.5305, 0.6641], ["O", "2a", 0.0196, 0.8103, 0.3534], ["O", "2a", 0.0295, 0.8042, 0.6457], ["O", "2a", 0.1725, 0.5631, 0.8548], ["O", "2a", 0.1739, 0.5617, 0.1447], ["O", "2a", 0.3394, 0.5133, 0.5022], ["O", "2a", 0.3766, 0.1324, 0.0002], ["O", "2a", 0.4694, 0.2596, 0.7043], ["O", "2a", 0.4767, 0.2526, 0.2968]], "relaxed_in": "r²SCAN+U (U = 2.5 eV on Fe and 1.4 eV on Ti)", "starting_structure": "a calculated one from the Materials Project"}, "values": {"static_permittivity": 25.1, "electronic_permittivity": 4.46, "ionic_permittivity": 20.6, "refractive_index": 2.11, "principal_refractive_indices": [2.095, 2.109, 2.13], "birefringence": 0.034, "reflectance_below_the_gap": 0.128, "electronic_polarisability_Å3_per_formula_unit": 21.5, "static_permittivity_tensor": [[24.2, 0, 0.6], [0, 29.5, 0], [0.6, 0, 21.4]], "electronic_permittivity_tensor": [[4.39, 0, 0.02], [0, 4.45, 0], [0.02, 0, 4.53]], "born_charges_e": [{"site": "Ca1", "mean": 2.45, "tensor": [[2.67, 0.05, -0.07], [0.16, 2.29, -0.14], [0.2, -0.02, 2.39]]}, {"site": "Ca2", "mean": 2.45, "tensor": [[2.45, 0.03, 0.08], [0.17, 2.5, 0.15], [-0.17, -0.01, 2.4]]}, {"site": "Ca3", "mean": 2.4, "tensor": [[2.47, 0.07, 0.02], [0.11, 2.44, 0.02], [-0.02, 0.05, 2.29]]}, {"site": "Fe1", "mean": 4.42, "tensor": [[4.55, -0.22, -0.63], [0.16, 4.5, -0.05], [0.43, -0.14, 4.21]]}, {"site": "Fe2", "mean": 2.84, "tensor": [[2.29, -0.15, 0.03], [0.25, 2.67, -0.01], [0.02, -0.01, 3.55]]}, {"site": "Ti", "mean": 5.83, "tensor": [[6.0, -0.21, 0.87], [0.19, 6.02, 0.02], [-0.34, 0.15, 5.47]]}, {"site": "O1", "mean": -2.74, "tensor": [[-3.3, 1.14, 0.05], [1.16, -3.04, 0.01], [0.06, -0.03, -1.89]]}, {"site": "O2", "mean": -2.75, "tensor": [[-3.14, 1.15, -0.09], [1.16, -3.21, 0.02], [-0.07, 0.01, -1.89]]}, {"site": "O3", "mean": -2.43, "tensor": [[-2.0, 0.11, -0.5], [0.02, -1.66, 0.17], [-0.48, 0.31, -3.63]]}, {"site": "O4", "mean": -2.34, "tensor": [[-2.0, 0.11, 0.52], [0, -1.69, -0.17], [0.46, -0.29, -3.33]]}, {"site": "O5", "mean": -2.62, "tensor": [[-1.84, -0.02, 0.12], [-0.11, -1.66, -0.04], [0.25, -0.09, -4.36]]}, {"site": "O6", "mean": -2.05, "tensor": [[-1.89, 0.47, -0.02], [0.62, -2.62, 0.02], [0.04, -0.07, -1.63]]}, {"site": "O7", "mean": -2.73, "tensor": [[-3.03, 1.12, -0.17], [1.22, -3.36, 0.26], [-0.2, 0.26, -1.8]]}, {"site": "O8", "mean": -2.73, "tensor": [[-3.22, 1.13, -0.2], [1.29, -3.18, 0.17], [-0.16, 0.1, -1.79]]}], "infrared_active_frequencies_cm-1": [96, 99, 110, 125, 125, 137, 140, 143, 151, 164, 165, 169, 182, 188, 188, 193, 194, 195, 207, 209, 214, 216, 217, 220, 225, 228, 230, 235, 245, 245, 256, 256, 259, 269, 271, 277, 282, 285, 290, 303, 305, 308, 318, 328, 329, 340, 343, 353, 356, 362, 365, 384, 388, 389, 404, 410, 411, 420, 435, 441, 451, 452, 466, 477, 486, 489, 498, 524, 527, 535, 544, 565, 573, 589, 608, 625, 679, 694, 741, 767, 775], "permittivity_that_each_adds": [0.57, 0.0, 0.05, 1.6, 0.01, 0.16, 0.01, 0.16, 0.0, 0.62, 0.04, 0.0, 0.14, 0.7, 0.69, 1.13, 0.45, 0.37, 0.01, 1.26, 0.02, 0.0, 0.62, 0.0, 0.04, 0.1, 0.28, 1.07, 0.23, 1.11, 1.04, 0.22, 0.65, 0.43, 0.65, 0.52, 0.03, 0.61, 0.03, 0.02, 0.0, 0.84, 0.62, 0.31, 0.23, 0.0, 0.28, 0.21, 0.02, 0.17, 0.02, 0.29, 0.07, 0.1, 0.12, 0.09, 0.0, 0.06, 0.02, 0.03, 0.07, 0.02, 0.0, 0.0, 0.0, 0.0, 0.03, 0.01, 0.33, 0.0, 0.38, 0.15, 0.01, 0.0, 0.0, 0.42, 0.0, 0.0, 0.01, 0.02, 0.0], "other_optical_frequencies_cm-1": [], "highest_polar_longitudinal_frequency_cm-1": 798}, "ground_state": {"method": "r²SCAN+U", "program": "dft", "energy_above_hull_meV_per_atom": 9, "magnetic_order": "antiferromagnetic"}, "notes_on_the_results": {"notes": ["Of the 20.6 that the ions add to the mean permittivity, 1.60 comes from the vibration at 125 cm⁻¹ (kinetic energy 44% Fe, 29% Ca and 22% O). The lowest vibration that adds 0.1 or more is at 96 cm⁻¹ (52% Ca, 26% O and 12% Fe), and adds 0.57. The polar vibrations' mean frequency, weighted by what each adds and taken over inverse squares, is 204 cm⁻¹.", "The lowest optical vibration's kinetic energy is 52% Ca, 26% O and 12% Fe, and the highest one's 97% O.", "For comparison, the crystal was relaxed again and calculated wholly in PBEsol, with a U of 3.5 eV on Fe. Its volume there is 1.3% smaller. Its gap on the k-mesh is then 1.89 eV. That gives a mean electronic permittivity of 5.62 and a static one of 29.3, with the lowest vibration at 93 cm⁻¹. That relaxation, and any run in PBEsol with phonons or Berry phases, count in this record's times, but not in its values.", "The remaining notes are on the crystal's structure and ground state.", "In rougher runs, whose k-points may differ, another magnetic order lies only 2.7 meV per Fe above the one that is given, and has a gap in r²SCAN+U that is about 0.4 eV narrower."]}, "run_times": {"this_property": ["r²SCAN+U finite-difference Γ-point phonons with their ground state (56 atoms, 24 k-points, spin-polarised): 2.6 h on 16 vCPUs (Intel Xeon).", "r²SCAN+U single point with Berry-phase polarisation, 85 runs (56 atoms, 54 k-points, spin-polarised): 1.7 to 5.5 min each on 16 vCPUs, summing to 4.6 h.", "HSE06 single point (56 atoms, 8 k-points, spin-polarised): 4.6 min on 16 vCPUs (Intel Xeon).", "HSE06 DFPT permittivity and Born charges with their ground state (56 atoms, 8 k-points, further k-points of its own for the field's response, spin-polarised): 25 min on 32 vCPUs (Intel Xeon).", "PBEsol+U single point, 2 runs (56 atoms, spin-polarised): 29 s (12 k-points) and 2.3 min (72 k-points) on 16 vCPUs (Intel Xeon).", "PBEsol+U relaxation (56 atoms, 12 k-points, spin-polarised, 5 steps): 64 s on 16 vCPUs (Intel Xeon).", "PBEsol+U single point with band energies, 2 runs (56 atoms, 72 k-points, spin-polarised): 2.5 min (bands at 20 k-points) and 4.4 min (bands at 44 k-points) on 16 vCPUs (Intel Xeon).", "PBEsol+U DFPT Γ-point phonons, permittivity and Born charges with their ground state (56 atoms, 24 k-points, further k-points of its own for the field's response, spin-polarised): 47 min on 16 vCPUs (Intel Xeon).", "Together these used 145 vCPU-hours."]}}